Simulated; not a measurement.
{"formula": "YH2Br", "space_group": "P-3m1", "property": "Bader charges", "method": {"name": "r²SCAN+rVV10, with Bader's analysis of the density", "program": "our DFT code", "known_error": "In our tests on over 100 crystals, our DFT code's and VASP's mean charges of an element differed by 0.01 e in the median, and by about 0.3 e at most, in perchlorates, where our DFT code's match a calculation with all the electrons."}, "notes": ["A Bader charge is not an oxidation state: in a salt it's usually smaller, and in an alloy it also counts how the atoms share the space.", "Our own script averages the atoms' charges, and gives any maximum of the density on a bond between two like atoms of a non-metal or metalloid to those atoms.", "The remaining notes are on the crystal's structure and ground state.", "The gap in r²SCAN+rVV10 is typically 20 to 30% too narrow, by our tests."], "structure": {"cell": {"a": 3.742, "c": 10.302}, "sites": [["Y", "2d", "1/3", "2/3", 0.1553], ["H", "2c", 0, 0, 0.1365], ["H", "2d", "1/3", "2/3", 0.9401], ["Br", "2d", "1/3", "2/3", 0.6565]], "relaxed_in": "r²SCAN+rVV10", "starting_structure": "a calculated one from the Alexandria database"}, "values": {"mean_charges_e": {"Y": 1.98, "H": -0.65, "Br": -0.67}, "mean_basin_volumes_Å3": {"Y": 13.7, "H": 8.0, "Br": 32.8}}, "ground_state": {"method": "r²SCAN+rVV10", "program": "our DFT code", "energy_above_hull_meV_per_atom": 0, "magnetic_order": "none"}, "run_times": {"this_property": ["Our DFT code, r²SCAN+rVV10 single point with Bader charges (8 atoms, 400 k-points): 13 s on 4 vCPUs (Intel Xeon)."]}}